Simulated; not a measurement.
{"formula": "KBS2O8", "space_group": "P4/ncc", "property": "electronic permittivity and Born charges", "method": {"name": "HSE06 perturbation theory, with the ions held, on the structure from r²SCAN", "program": "dft", "known_error": "In our tests of HSE06 on 19 crystals without moments, the electronic permittivity was typically 2% from the measured one, and at worst 35% too low."}, "notes": ["The indices and the reflectance, at normal incidence, hold well below the gap and above the vibrations, and the polarisability is by Clausius and Mossotti's relation. A single permittivity is a mean over directions, and the single index and the reflectance follow from the mean electronic permittivity. The principal indices are listed lowest first, and the birefringence is their spread.", "Tensors have x along a and y in the plane of a and b, and a Born tensor is that of the atom at its site's listed position, with a row for each direction of the field. An element's sites are numbered in the structure's order.", "The structure's stability wasn't tested in HSE06.", "The remaining notes are on the crystal's structure and ground state.", "The gap in r²SCAN is typically 20 to 30% too narrow, by our tests."], "values": {"electronic_permittivity": 2.33, "refractive_index": 1.53, "principal_refractive_indices": [1.518, 1.518, 1.542], "birefringence": 0.025, "reflectance_below_the_gap": 0.043, "electronic_polarisability_Å3_per_formula_unit": 11.0, "electronic_permittivity_tensor": [[2.3, 0, 0], [0, 2.3, 0], [0, 0, 2.38]], "born_charges_e": [{"site": "K", "mean": 1.31, "tensor": [[1.36, 0.02, 0], [-0.02, 1.36, 0], [0, 0, 1.2]]}, {"site": "B", "mean": 2.57, "tensor": [[2.26, -0.59, 0], [0.59, 2.26, 0], [0, 0, 3.19]]}, {"site": "S", "mean": 3.53, "tensor": [[3.44, -0.37, 0.24], [-0.37, 3.44, 0.24], [-0.28, -0.28, 3.72]]}, {"site": "O1", "mean": -1.2, "tensor": [[-1.69, -0.18, -0.36], [-0.02, -0.87, -0.06], [-0.22, -0.04, -1.03]]}, {"site": "O2", "mean": -1.54, "tensor": [[-1.3, -0.36, -0.56], [-0.54, -1.38, -0.65], [-0.63, -0.82, -1.93]]}]}, "structure": {"origin_choice": 2, "cell": {"a": 9.002, "c": 7.438}, "sites": [["K", "4c", 0.25, 0.25, 0.0654], ["B", "4b", 0.75, 0.25, 0], ["S", "8f", 0.0944, 0.9056, 0.25], ["O", "16g", 0.049, 0.1217, 0.8257], ["O", "16g", 0.118, 0.7188, 0.8905]], "relaxed_in": "r²SCAN", "starting_structure": "a calculated one from the Materials Project"}, "ground_state": {"method": "r²SCAN", "program": "dft", "energy_above_hull_meV_per_atom": 0, "magnetic_order": "none"}, "run_times": {"this_property": ["HSE06 single point (48 atoms, 4 k-points): 24 s on 16 vCPUs (Intel Xeon).", "HSE06 DFPT permittivity and Born charges with their ground state (48 atoms, 4 k-points, further k-points of its own for the field's response): 3.1 min on 16 vCPUs (Intel Xeon).", "Together these used 55 vCPU-minutes."]}}